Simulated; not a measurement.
{"formula": "LaAlO3", "space_group": "Imma", "property": "surface energy and band edges", "of": {"face": "(1 0 1)", "terminations": ["O, with Al2O2 at 0.14 Å beneath it as cut", "La2O2, with O at 1.76 Å beneath it as cut"]}, "method": {"name": "r²SCAN on a slab", "program": "dft"}, "notes": ["The cut breaks 27.8 La–O (2.50 to 2.88 Å) and 7.0 Al–O (1.90 Å) bonds per nm², for the two new faces together.", "The slab's two sides differ, so its energy and stress are their means, and any pair of numbers is in the order of the terminations.", "The slab is bare and stoichiometric. A learned potential (PET-OMat) chose its cut.", "The remaining notes are on the crystal's structure and ground state.", "The gap in r²SCAN is typically 20 to 30% too narrow, by our tests."], "caution": "Some of these results are doubtful; see the notes after them.", "structure": {"cell": {"a": 5.36, "b": 7.572, "c": 5.374}, "sites": [["La", "4e", 0, 0.25, 0.4993], ["Al", "4a", 0, 0, 0], ["O", "4e", 0, 0.25, 0.9641], ["O", "8g", 0.25, 0.0183, 0.25]], "relaxed_in": "r²SCAN", "starting_structure": "a calculated one from the Open Quantum Materials Database", "slab": {"atoms": 50, "thickness_A": 19.0, "surface_cell": {"a": 5.36, "b": 5.36, "gamma": 89.9}}}, "values": {"mean_surface_energy_J_per_m2": null, "ionisation_energy_eV": null, "electron_affinity_eV": null}, "ground_state": {"method": "r²SCAN", "program": "dft", "energy_above_hull_meV_per_atom": 0, "magnetic_order": "none"}, "notes_on_the_results": {"notes": ["As cut, the slab has an electric field inside, from a polar cut or from charge that passes between its sides, and it wasn't relaxed. Another termination of this face needn't have one. Such a field tilts a slab's levels, and makes its energy depend on its thickness. So its figures are unreliable, and none is given as a value.", "The remaining notes are on the crystal's structure and ground state.", "The crystal's relaxation began in space group Pnma with 20 atoms in the primitive cell, and ended within 0.03 Å of the higher symmetry of space group Imma."], "on_the_method": {"known_error": "None applies, since it gives no value."}}, "run_times": {"this_property": ["The learned potential PET-OMat, first guess at the structure, which DFT may not use (10 atoms): 6 s on 4 vCPUs (AMD EPYC).", "The learned potential PET-OMat, screening and relaxations of candidate slabs, 4 runs (at most 128 atoms): from 29 s (1 face) to 5.0 min (12 faces) on 16 vCPUs, summing to 8.4 min.", "r²SCAN relaxation in a fixed cell, 6 runs (cell with vacuum): from 17 s (40 atoms, 9 k-points, 6 steps) to 86 s (100 atoms, 6 k-points, 7 steps) on 16 vCPUs (Intel Xeon), summing to 4.8 min.", "r²SCAN single point, 13 runs: from 14 s (40 atoms, 12 k-points, cell with vacuum) to 5.9 min (100 atoms, 64 k-points, cell with vacuum) on 16 vCPUs, summing to 14 min.", "r²SCAN single point, 7 runs: from 12 s (10 atoms, 112 k-points) to 47 s (40 atoms, 6 k-points, cell with vacuum) on 4 vCPUs (Intel Xeon), summing to 2.7 min.", "r²SCAN single point with band energies, 3 runs (12 k-points, cell with vacuum): from 56 s (60 atoms, bands at 29 k-points) to 3.1 min (100 atoms, bands at 18 k-points) on 16 vCPUs (Intel Xeon), summing to 5.0 min.", "r²SCAN single point with band energies, 2 runs (10 atoms, bands at 1 k-point): 8 s (48 k-points) and 11 s (4×4×4 k-mesh) on 4 vCPUs (Intel Xeon).", "HSE06 single point with band energies (10 atoms, 48 k-points, bands at 3 k-points): 9 s on 16 vCPUs (Intel Xeon).", "HSE06 single point with band energies (10 atoms, 48 k-points, bands at 1 k-point): 9 s on 16 vCPUs (AMD EPYC).", "HSE06 single point, 3 runs (6 k-points, cell with vacuum): from 54 s (40 atoms) to 2.3 min (60 atoms) on 16 vCPUs (Intel Xeon), summing to 4.7 min.", "Together these used 10 vCPU-hours.", "These runs were for 5 cuts of its faces together."]}}